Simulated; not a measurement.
{"formula": "BiAsSe", "space_group": "Pnma", "property": "relaxed structure and formation energy", "method": {"name": "r²SCAN+rVV10", "program": "dft", "known_error": "On compounds with a large volume per atom in our tests, it missed measured formation enthalpies by 0.06 eV per atom and volumes by 1.7% on average. Its competing phases and elements may have used any of our builds. Put on one zero, their energies agreed within 0.13 meV per atom in nine of ten, but about one magnetic run in fifty ended in another state."}, "notes": ["A learned potential took the relaxation's first steps, and DFT finished it. No distortion of lower symmetry was looked for, except any that an order of spins or orbitals brings, so the crystal may be unstable against one.", "The hull is built from a list of measured and predicted phases of these elements, in the same method. Most of those were relaxed by a learned potential and then loosely by DFT, which in a few left the potential's cell as it was.", "Without spin–orbit coupling, which lowers free atoms of Tl, Pb, Bi and Po, the cohesive energy is too high.", "The formation energy is relative to rhombohedral Bi, grey As and trigonal Se.", "Our list of phases has no other structure of this formula, so none was compared."], "caution": "Some of these results are doubtful; see the notes after them.", "structure": {"cell": {"a": 8.031, "b": 3.889, "c": 10.152}, "sites": [["Bi", "4c", 0.1386, 0.25, 0.2107], ["As", "4c", 0.0986, 0.25, 0.4879], ["Se", "4c", 0.0944, 0.25, 0.8509]], "relaxed_in": "r²SCAN+rVV10", "before_relaxation": {"source": "a calculated one from the Alexandria database", "space_group": "Pnma", "cell": {"a": 8.083, "b": 3.932, "c": 10.391}, "sites": [["Bi", "4c", 0.1378, 0.25, 0.2166], ["As", "4c", 0.1003, 0.25, 0.4897], ["Se", "4c", 0.0986, 0.25, 0.8485]]}}, "values": {"formation_energy_eV_per_atom": -0.192, "energy_above_hull_meV_per_atom": 62, "cohesive_energy_eV_per_atom": 2.96, "band_gap_eV": 0.0, "states_at_fermi_level_per_eV_per_atom": 0.019, "unenhanced_sommerfeld_coefficient_mJ_per_K2_per_mol_of_atoms": 0.05, "density_g_per_cm3": 7.6, "volume_Å3_per_atom": 26.42, "magnetic_order": "none", "formation_energy_with_spin_orbit_eV_per_atom": -0.136, "band_gap_with_spin_orbit_eV": 0.0, "states_at_fermi_level_with_spin_orbit_per_eV_per_atom": 0.02, "dimensions_of_bonding": 3, "is_polar": false, "nearest_neighbours_Å": {"As–As": 2.52, "Bi–Se": 2.77}, "neighbours": {"Bi": "4 Se (2 at 2.77 and 2 at 3.23 Å) and 1 As at 2.83 Å [1 more Se at 3.67 Å]", "As": "2 As at 2.52 Å (101° apart) and 1 Bi at 2.83 Å", "Se": "4 Bi (2 at 2.77 and 2 at 3.23 Å, the nearest two 89° apart)"}, "shortest_distances_of_other_pairs_Å": {"Bi–Bi": 3.89}, "lowest_mixture_of_other_formulas": [{"formula": "Bi2Se3", "space_group": "R-3m", "share_of_atoms": 0.556, "formation_energy_eV_per_atom": -0.439, "structure_is_from": "the Materials Project"}, {"formula": "BiAs", "space_group": "R3m", "share_of_atoms": 0.222, "formation_energy_eV_per_atom": -0.046, "structure_is_by_analogy": true}, {"formula": "As", "share_of_atoms": 0.222}], "energy_above_that_mixture_meV_per_atom": 62}, "notes_on_the_results": {"notes": ["The values with spin–orbit coupling rest on a further run, with no atom moved. All the others leave it out. In our tests on four compounds of Pb, formation energies lay 0.12 eV per atom below measured enthalpies on average without the coupling, and 0.03 below with it. The coupling's change in the states at the Fermi level is only rough, above all near a band's edge, since its tetrahedra aren't corrected for the bands' curvature. The states vary steeply with energy near the Fermi level, so their average can be far from the density at that level itself.", "The states at the Fermi level are averaged over about 0.1 eV. The mesh of k-points doesn't resolve so few, so they and the Sommerfeld coefficient are only rough.", "Through its 1 As and 4 Se, Bi shares edges with 4 Bi, and corners with 4 Bi (Bi–Se–Bi 141°).", "No moments survive from a start with parallel spins.", "It has no gap, as the valence and conduction bands overlap, by at least 0.21 eV.", "With spin–orbit coupling any gap is at most 0.03 eV."]}, "run_times": {"relaxation_and_ground_state": ["The learned potential PET-MAD, first guess at the structure, which DFT may not use (12 atoms): 12 s on 4 vCPUs (Intel Xeon).", "r²SCAN+rVV10 single point, 3 runs (12 atoms): from 9 s (120 k-points, light settings) to 19 s (120 k-points, spin-polarised, light settings) on 4 vCPUs (Intel Xeon 6975P-C), summing to 41 s.", "r²SCAN+rVV10 relaxation (12 atoms, 120 k-points, 12 steps): 2.5 min on 4 vCPUs (Intel Xeon Platinum 8259CL).", "r²SCAN+rVV10 relaxation (12 atoms, 280 k-points, 2 steps): 14 s on 16 vCPUs (AMD EPYC).", "r²SCAN+rVV10 single point with band energies, 2 runs (12 atoms, 144 k-points): 12 s (bands at 156 k-points) and 32 s (bands at 430 k-points) on 16 vCPUs (AMD EPYC).", "r²SCAN+rVV10 single point with band energies, 2 runs (12 atoms, 144 k-points): 21 s (bands at 7 k-points) and 41 s (bands at 18 k-points) on 4 vCPUs (Intel Xeon).", "r²SCAN+rVV10 single point with density of states (12 atoms, 72 k-points, 576-point k-mesh for the density of states): 49 s on 16 vCPUs (Intel Xeon).", "r²SCAN+rVV10+SOC single point with density of states (12 atoms, 72 k-points, 576-point k-mesh for the density of states): 3.2 min on 16 vCPUs (AMD EPYC).", "r²SCAN+rVV10+SOC single point with band energies (12 atoms, 72 k-points, bands at 14 k-points): 35 s on 4 vCPUs (Intel Xeon 6975P-C).", "Together these used 99 vCPU-minutes."]}}